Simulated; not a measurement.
{"molecule": "Fe(CO)4(NH3)", "what": "The cross section and rate for the ionisation of amminetetracarbonyliron by electrons, with its polarisability, in the gas", "formula": "C4H3FeNO4", "ligands": {"CO": "carbonyl", "NH3": "ammine"}, "about": "Each species is calculated as one molecule in vacuum, in its lowest form found. Molecules are chosen to fill series, and some have never been made.", "series": ["The ions of M(CO)4(NH3), in the gas", "The ions of Fe(CO)4L (L neutral), in the gas"], "method": {"structure": "The lowest form found of the neutral, a singlet, from starts that the learned potential OrbMol-v2 proposed. It was relaxed in ωB97X-D3(BJ), in PySCF.", "cross_section": "The binary-encounter-Bethe (BEB) model of Kim and Rudd (Phys. Rev. A 50, 3954), a formula with no fitted constant, on the binding and kinetic energies of Hartree–Fock orbitals from PySCF 2.15.1. Those are in def2-TZVP. The level with the largest share (91%) of the orbital that ωB97X-D3(BJ)'s ion lacks is moved to ωB97M-V's vertical ionisation energy, as is any that lies above that, and the others keep Hartree–Fock's energies, which are often too deep. The rates depend strongly on those levels, so they're rougher than the peak. It's the total over all the ions that a collision gives, but leaves out excitation followed by autoionisation. Orbitals of like energies are listed together. Atoms beyond Ne have that basis uncontracted, and SBKJC core potentials, after Huo and Kim (Chem. Phys. Lett. 319, 576). Ionisation from those cores is left out.", "on_G₀W₀'s_levels": "The same sum, on ωB97X-D3(BJ)'s orbitals in that basis, with their binding energies from PySCF's G₀W₀ (density-fitted, by analytic continuation), and with no level moved. Each estimates a band of the photoelectron spectrum, without spin–orbit coupling, though beyond about 20 eV a real band often breaks up into satellites. Levels that DFT puts deeper than 40 eV only keep DFT's energies, and are marked so. A level's make-up is Löwdin's, in the free atoms' orbitals.", "dipole_and_polarisability": "ωB97M-V without its VV10 term, in PySCF, with all electrons in x2c-TZVPPall and diffuse functions. The polarisability is the electronic part alone, from the dipole in small static fields."}, "checks_against_measurements": ["On 1 measured peak cross section of a transition metal's compound, BEB on Hartree–Fock's levels is off by 0.30 Å² (2.0%), but that is too few to judge. BEB on G₀W₀'s levels is off by 9.7%.", "The rates, and the cross sections away from the peak, aren't checked.", "On 23 measured first photoelectron bands of transition metals' compounds (mostly closed shells), G₀W₀ is off by a mean of 0.25 eV (2.6%) and at most 0.7 eV, which passes the limit of 5% that was set beforehand. Their deeper levels aren't checked.", "On 16 measured polarisabilities (of hydrides, halides, three metallocenes and OsO4), ωB97M-V is off by a mean of 0.31 Å³ (3.6%), which passes the limit of 6% that was set beforehand, as do its trends. It had no case like this one, so this counts as unchecked."], "doubts": ["Some of these results are doubtful; see the notes after them."], "vertical_ionisation_energy_eV": {"ωB97M-V": 7.3, "PBE0-D3(BJ)": 7.49, "r²SCAN-D4": 7.74, "B2GP-PLYP-D3(BJ)": 8.7}, "Hartree–Fock_orbitals_[binding_eV,kinetic_eV,electrons]": [[8.4, 103.0, 4, "moved to the ionisation energy"], [12.6, 163.3, 4], [14.6, 48.6, 2], [15.8, 58.9, 2], [16.5, 57.3, 8], [17.1, 53.8, 8], [17.6, 55.6, 4], [19.0, 53.0, 2], [19.4, 37.7, 4], [21.4, 69.9, 6], [22.4, 56.9, 2], [33.3, 49.2, 2], [40.5, 77.2, 8], [73.6, 104.0, 6], [114.1, 56.5, 2], [309.2, 436.2, 8], [425.1, 601.8, 2], [561.5, 794.4, 8]], "BEB_cross_section_Å²": {"8 eV": 0.157, "10 eV": 0.627, "12 eV": 1.05, "15 eV": 1.71, "20 eV": 3.78, "30 eV": 8.82, "50 eV": 14.0, "70 eV": 15.9, "100 eV": 16.6, "200 eV": 14.6, "500 eV": 9.38, "1000 eV": 5.91}, "its_peak": {"eV": 100, "Å²": 16.6}, "BEB_rate_coefficient_for_Maxwellian_electrons_m³_per_s": {"kT = 2 eV": {"value": 6.4e-16, "with_the_methods'_highest_and_lowest_ionisation_energies": [2.7e-16, 6.4e-16]}, "kT = 3 eV": {"value": 3.3e-15, "with_the_methods'_highest_and_lowest_ionisation_energies": [1.9e-15, 3.3e-15]}, "kT = 5 eV": {"value": 1.7e-14, "with_the_methods'_highest_and_lowest_ionisation_energies": [1.3e-14, 1.7e-14]}, "kT = 10 eV": {"value": 9.1e-14, "with_the_methods'_highest_and_lowest_ionisation_energies": [7.9e-14, 9.1e-14]}}, "on_G₀W₀'s_levels": {"G₀W₀_levels_[binding_eV,kinetic_eV,electrons,make-up]": [[7.4, 114.5, 4, "53% Fe 3d"], [8.6, 151.8, 4, "80% Fe 3d"], [13.3, 50.7, 2, "69% N 2p"], [14.0, 72.5, 2, "26% C 2s, 25% Fe 3d"], [14.1, 65.7, 4, "31% O 2p, 27% C 2s"], [15.1, 55.7, 10, "65% O 2p, 28% C 2p"], [15.7, 52.5, 6, "55% O 2p, 34% C 2p"], [16.3, 57.3, 2, "49% O 2p"], [18.3, 43.2, 4, "55% N 2p, 25% H 1s"], [18.4, 72.3, 2, "55% O 2p, 20% O 2s"], [18.5, 64.8, 4, "43% O 2p, 20% C 2s"], [19.1, 53.5, 2, "31% C 2s, 23% O 2p"], [29.5, 50.3, 2, "60% N 2s, 35% H 1s"], [34.2, 78.4, 8, "58% O 2s"], [63.2, 103.6, 6, "98% Fe 3p", "DFT's"], [98.5, 56.2, 2, "95% Fe 3s", "DFT's"], [282.6, 435.4, 8, "99% C 1s", "DFT's"], [394.1, 601.4, 2, "100% N 1s", "DFT's"], [524.8, 793.7, 8, "100% O 1s", "DFT's"]], "BEB_cross_section_Å²": {"8 eV": 0.116, "10 eV": 0.695, "12 eV": 1.31, "15 eV": 2.29, "20 eV": 5.67, "30 eV": 11.6, "50 eV": 17.3, "70 eV": 19.3, "100 eV": 19.8, "200 eV": 17.2, "500 eV": 11.0, "1000 eV": 6.89}, "its_peak": {"eV": 94, "Å²": 19.9}, "BEB_rate_coefficient_for_Maxwellian_electrons_m³_per_s": {"kT = 2 eV": 7.5e-16, "kT = 3 eV": 4.3e-15, "kT = 5 eV": 2.3e-14, "kT = 10 eV": 1.2e-13}, "agreement": "Its first level, at 7.40 eV, is 1% above ωB97M-V's vertical ionisation energy without its spin–orbit shift. Its peak is 20% above that on Hartree–Fock's levels, and its rate at kT = 3 eV is 29% above theirs."}, "in_ωB97M-V": {"dipole_moment_D": 4.88, "mean_polarisability_Å³": 15.3}, "atoms_in_ωB97X-D3(BJ)_Å": "Fe 0.000 0.000 0.000; C 0.142 1.676 -0.664; O 0.235 2.741 -1.083; C 1.308 -1.209 -0.311; O 2.140 -1.976 -0.502; C -1.411 -0.451 1.037; O -2.305 -0.738 1.698; C -0.876 -0.529 -1.459; O -1.439 -0.868 -2.395; N 1.023 0.625 1.710; H 1.947 0.976 1.481; H 0.524 1.368 2.188; H 1.142 -0.136 2.370", "notes_on_the_results": {"doubts": ["The double hybrid lies 0.95 eV outside the other functionals' range for the vertical ionisation energy. Either side may be wrong, as where one determinant describes a species badly."]}, "run_times": ["ωB97X-D3(BJ) relaxations of a neutral species, with its vibrations, and its single points in four functionals and with spin–orbit coupling, and its ions at that structure, its Hartree–Fock orbitals and its dipole in small fields, in PySCF (13 atoms): 1,054 s on 8 vCPUs (Intel Xeon).", "ωB97X-D3(BJ) single points of a neutral and its cation, with the neutral's Hartree–Fock orbitals and G0W0 levels, in PySCF (13 atoms): 193 s on 8 vCPUs (Intel Xeon)."]}